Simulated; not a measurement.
{"reaction": "Sn(C5Me5)2 → Sn(C5Me5) + C5Me5", "what": "Loss of C5Me5 from bis(pentamethylcyclopentadienyl)tin as a radical, in the gas", "ligands": {"C5Me5": "pentamethylcyclopentadienyl"}, "about": "Each species is calculated as one uncharged molecule in vacuum, in its lowest form found, whatever its form in a real solid, liquid or vapour. Molecules are chosen to fill series, and some have never been made.", "series": ["Loss of C5Me5 from M(C5Me5)2 as a radical, in the gas", "Loss of X from SnX2 as a radical, in the gas"], "method": {"program": "The DFT code, in Gaussian basis sets, with all electrons and scalar relativity (X2C).", "structures": "Shapes, conformers and spins were searched with the learned potential OrbMol-v2. The lowest few of each spin were then relaxed in PBE0-D3(BJ), which also gave the harmonic vibrations. That used x2c-TZVPPall on C and H, and the energies' basis on other atoms.", "energies": "Single points on those structures, each with a search for lower electronic states, in x2c-TZVPPall (quadruple zeta from K on) with added diffuse functions, and with no counterpoise correction. Open shells are unrestricted, and so is a singlet where that lowers it. Each species has the spin that is lowest in ωB97M-V, which is the main method. ωB97M(2) is a double hybrid.", "thermal_terms": "An ideal gas at 1 bar, of rigid rotors with PBE0-D3(BJ)'s unscaled harmonic vibrations. The entropy of modes under about 100 cm⁻¹ is damped by Grimme's formula. Only one conformer counts, so entropies and free energies of floppy molecules are rough. All the methods share these terms, and the spin–orbit shift.", "charges_and_bond_orders": "Intrinsic charges and spin populations come from the DFT code's own form of intrinsic atomic orbitals, and bond orders are Wiberg–Mayer indices in similar orbitals.", "spin_orbit_coupling": "Its shift is that of self-consistent two-component PBE0, in a triple-zeta basis with spin–orbit core potentials on heavy atoms. A light degenerate radical has its first-order lowering instead, and a free F, Cl or Br atom has its hydride's shift plus that lowering (an atom's from the DFT code's built-in PBE atom)."}, "check_against_measurements": "This reaction counts as unchecked, as the check had too few cases like it. On 36 measured main-group bond enthalpies (nearly all to H, halogens or alkyls, and none of them to Ga or In), ωB97M-V is off by a mean of 10 kJ/mol (3.1%), and passes the marks that were set beforehand.", "check_of_the_search": "Of 139 random reactions that were searched again, with 2.5 times the effort and other random starts, 0 of 263 species and 2 of 32 saddles came out over 4 kJ/mol lower. The largest fall in a barrier was 41 kJ/mol (13%). The reaction enthalpies moved by a mean of 0.1 kJ/mol (0.04%). That leaves out 1 whose repeat hadn't ended.", "products_less_reactants": {"enthalpy_at_298_K_kJ_per_mol": {"ωB97M-V": 234.1, "PBE0-D3(BJ)": 229.9, "r²SCAN-D4": 215.9, "ωB97M(2)": 253.8}, "agreement": "The 4 values agree on its sign. They span 38 kJ/mol, or 16% of ωB97M-V's.", "its_parts_kJ_per_mol": {"ωB97M-V electronic energy": 247.9, "spin–orbit shift": -3.3, "PBE0-D3(BJ) zero-point energy": -10.0, "heating to 298 K": -0.4}, "PBE0-D3(BJ)_entropy_at_298_K_J_per_mol_K": 190, "ωB97M-V_Gibbs_energy_at_1_bar_kJ_per_mol": {"298 K": 177, "500 K": 136, "700 K": 95}, "D3(BJ)_dispersion's_part_of_PBE0's_value_kJ_per_mol": 27.8}, "the_broken_bond_in_PBE0-D3(BJ)": {"ligand": "C5Me5", "binds": "by 4 of its 5 possible donor atoms", "distances_Å": {"Sn–C": [2.58, 2.608, 2.694, 2.746, 2.801]}, "sum_of_those_bonds'_orders": 0.96, "ligand's_intrinsic_charge_e": -0.35, "ligand's_Bader_charge_e": -0.48, "electronic_energy_to_part_the_unrelaxed_fragments_kJ_per_mol": 281, "their_relaxation_afterwards_kJ_per_mol": {"the rest": -14, "the ligand": -24}}, "ceilings_on_the_rate": {"method": "A rough ceiling, as no path was searched: the equilibrium constant, times the rate at which the two products would rejoin if every collision of hard spheres 5 Å across did so, and at most kT/h. A barrier to rejoining, a change of spin or the need to line up makes the real rate lower, perhaps by powers of ten. It's the forward rate alone, in the high-pressure limit, so a small molecule at a reactor's pressure can be far slower, and a surface far faster. The rates aren't checked against measurements, and an error of 10 kJ/mol changes one 8-fold at 300 °C. The methods share their entropies, whose error can be tenfold too, and isn't in the spread.", "200 °C": {"log10_of_the_rate_per_s": {"ωB97M-V": -6.0, "PBE0-D3(BJ)": -5.6, "r²SCAN-D4": -4.0, "ωB97M(2)": -8.2}, "spread_across_methods_in_powers_of_ten": 4.2, "in_ωB97M-V": {"set_by": "the products' parting", "ΔH_kJ_per_mol": 232, "log10_of_the_prefactor_of_exp(−ΔH/RT)_per_s": 19.6}}, "300 °C": {"log10_of_the_rate_per_s": {"ωB97M-V": -1.5, "PBE0-D3(BJ)": -1.1, "r²SCAN-D4": 0.2, "ωB97M(2)": -3.3}, "spread_across_methods_in_powers_of_ten": 3.4, "in_ωB97M-V": {"set_by": "the products' parting", "ΔH_kJ_per_mol": 231, "log10_of_the_prefactor_of_exp(−ΔH/RT)_per_s": 19.6}}, "400 °C": {"log10_of_the_rate_per_s": {"ωB97M-V": 1.7, "PBE0-D3(BJ)": 2.0, "r²SCAN-D4": 3.1, "ωB97M(2)": 0.2}, "spread_across_methods_in_powers_of_ten": 2.9, "in_ωB97M-V": {"set_by": "the products' parting", "ΔH_kJ_per_mol": 230, "log10_of_the_prefactor_of_exp(−ΔH/RT)_per_s": 19.6}}}, "species": [{"species": "Sn(C5Me5)2", "name": "bis(pentamethylcyclopentadienyl)tin", "formula": "C20H30Sn", "spin": "singlet", "spins_tried": ["singlet", "triplet"], "starts_relaxed": {"by the learned potential": 38, "by DFT, until clearly higher": 4}, "in_PBE0-D3(BJ)": {"bonds_to_the_centre": [{"ligand": "C5Me5", "count": 2, "binds": "by 4 of its 5 possible donor atoms", "distances_Å": {"Sn–C": [2.579, 2.61, 2.691, 2.747, 2.8]}, "sum_of_those_bonds'_orders": 0.96, "ligand's_intrinsic_charge_e": -0.35}], "angles_degrees": {"C5Me5–Sn–C5Me5": [140]}, "centre's_charge_e": {"intrinsic": 0.7, "Bader": 0.96}, "dipole_moment_D": 0.19, "highest_filled_level_eV": -5.28, "orbital_gap_eV": 4.57, "zero_point_energy_kJ_per_mol": 1159.4, "entropy_at_298_K_J_per_mol_K": 746, "strongest_harmonic_infrared_bands_[cm⁻¹,km/mol]": [[262, 296], [1476, 78], [3031, 543], [3092, 89], [3124, 132]], "atoms_Å": "Sn 0.000 0.000 0.000; C 0.631 0.916 3.380; C -0.499 0.612 2.455; C -1.285 1.576 1.763; C -1.045 3.048 1.760; C -2.379 0.905 1.167; C -3.463 1.545 0.366; C -2.273 -0.469 1.470; C -3.238 -1.536 1.076; C -1.112 -0.661 2.266; C -0.710 -1.937 2.926; H 1.308 0.068 3.490; H 0.261 1.161 4.381; H 1.220 1.768 3.039; H -1.412 3.517 0.845; H 0.017 3.286 1.848; H -1.554 3.538 2.597; H -3.108 2.437 -0.154; H -3.865 0.864 -0.387; H -4.301 1.855 0.998; H -4.029 -1.655 1.824; H -2.748 -2.506 0.973; H -3.727 -1.311 0.127; H -1.286 -2.108 3.841; H -0.876 -2.801 2.279; H 0.344 -1.933 3.205; C 1.506 -3.149 -1.149; C 1.820 -1.695 -1.036; C 2.353 -1.051 0.115; C 2.790 -1.734 1.367; C 2.580 0.316 -0.219; C 3.261 1.331 0.637; C 2.194 0.499 -1.575; C 2.315 1.772 -2.342; C 1.732 -0.737 -2.074; C 1.246 -0.996 -3.460; H 1.200 -3.572 -0.192; H 2.377 -3.720 -1.489; H 0.703 -3.335 -1.864; H 3.804 -2.135 1.261; H 2.140 -2.573 1.622; H 2.804 -1.055 2.220; H 3.178 1.087 1.696; H 4.328 1.393 0.401; H 2.845 2.330 0.495; H 3.293 1.855 -2.828; H 2.203 2.646 -1.697; H 1.561 1.845 -3.128; H 0.793 -0.107 -3.902; H 2.062 -1.304 -4.122; H 0.498 -1.791 -3.484"}}, {"species": "Sn(C5Me5)", "name": "(pentamethylcyclopentadienyl)tin", "formula": "C10H15Sn", "spin": "doublet", "⟨S²⟩_in_ωB97M-V": 0.754, "spins_tried": ["doublet", "quartet"], "starts_relaxed": {"by the learned potential": 50, "by DFT, until clearly higher": 4}, "in_PBE0-D3(BJ)": {"bonds_to_the_centre": [{"ligand": "C5Me5", "count": 1, "binds": "by 3 of its 5 possible donor atoms", "distances_Å": {"Sn–C": [2.384, 2.535, 2.536, 2.9, 2.901]}, "sum_of_those_bonds'_orders": 1.33, "ligand's_intrinsic_charge_e": -0.22}], "centre's_charge_e": {"intrinsic": 0.22, "Bader": 0.4}, "centre's_intrinsic_spin_population": 0.92, "dipole_moment_D": 1.13, "highest_filled_level_eV": -3.61, "orbital_gap_eV": 2.05, "zero_point_energy_kJ_per_mol": 578.9, "entropy_at_298_K_J_per_mol_K": 496, "strongest_harmonic_infrared_bands_[cm⁻¹,km/mol]": [[281, 28], [1408, 24], [1467, 23], [3032, 226], [3134, 47]], "atoms_Å": "Sn 0.000 0.000 0.000; C -0.427 -3.793 -1.011; C 0.487 -2.841 -0.321; C 1.336 -1.906 -1.008; C 1.622 -1.926 -2.473; C 2.073 -1.178 -0.024; C 3.284 -0.343 -0.269; C 1.556 -1.561 1.252; C 2.114 -1.157 2.576; C 0.620 -2.633 1.045; C -0.119 -3.313 2.144; H 0.112 -4.408 -1.736; H -0.913 -4.465 -0.304; H -1.217 -3.268 -1.557; H 2.021 -0.973 -2.822; H 2.362 -2.697 -2.715; H 0.726 -2.144 -3.055; H 4.184 -0.968 -0.262; H 3.408 0.424 0.496; H 3.240 0.161 -1.234; H 2.907 -1.843 2.891; H 2.544 -0.155 2.547; H 1.350 -1.168 3.355; H -0.719 -4.142 1.771; H -0.797 -2.625 2.658; H 0.566 -3.712 2.897"}}, {"species": "C5Me5", "name": "pentamethylcyclopentadienyl radical", "formula": "C10H15", "smiles": "C[C]1C(C)=C(C)C(C)=C1C", "spin": "doublet", "⟨S²⟩_in_ωB97M-V": 0.767}], "run_times": ["search over shapes, conformers and spins, with the learned potential OrbMol-v2, 3 runs (25 to 51 atoms): 55 to 751 s each on 4 vCPUs (AMD EPYC).", "PBE0-D3(BJ) relaxations and vibrations, in the DFT code (51 atoms): 1,468 s on 32 vCPUs (AMD EPYC).", "single points in four functionals, with PBE0's charges and bond orders, in the DFT code (51 atoms): 324 s on 32 vCPUs (AMD EPYC).", "PBE0-D3(BJ) relaxations and vibrations, in the DFT code (26 atoms): 848 s on 16 vCPUs (AMD EPYC).", "single points in four functionals, with PBE0's charges and bond orders, in the DFT code (26 atoms): 277 s on 16 vCPUs (AMD EPYC).", "PBE0-D3(BJ) relaxations and vibrations, in the DFT code (25 atoms): 180 s on 8 vCPUs (AMD EPYC).", "single points in four functionals, with PBE0's charges and bond orders, in the DFT code (25 atoms): 133 s on 8 vCPUs (AMD EPYC).", "PBE0 single points without and with spin–orbit coupling, in the DFT code (51 atoms): 46 s on 16 vCPUs (AMD EPYC).", "PBE0 single points without and with spin–orbit coupling, in the DFT code, 2 runs (25 to 26 atoms): 63 to 221 s each on 8 vCPUs (AMD EPYC).", "PBE0-D3(BJ) single points of the two unrelaxed fragments, in the DFT code (26 atoms): 34 s on 16 vCPUs (AMD EPYC)."]}